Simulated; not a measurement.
{"formula": "AgTaS3", "space_group": "Pnma", "property": "refractive index and optical absorption", "method": {"name": "r²SCAN by independent particles, moved to HSE06's gap, without excitons, local fields, phonons or spin–orbit coupling", "program": "dft", "known_error": "In our tests on 54 crystals with direct gaps over 1.2 eV, it missed the refractive index measured below the gap by 3% on average, while Abbe numbers were about a quarter too high, and absorption near the edge was often only half the measured."}, "notes": ["The onsets share the error of HSE06's gap. In our tests on nine compounds of Cu with an early transition metal, HSE06 was usually too wide, by 0.3 eV on average, and in two such oxides of Ag it was within 0.25.", "Coordinates of k are in the reciprocal axes of the conventional cell.", "The remaining notes are on the crystal's structure and ground state.", "r²SCAN puts Cu's and Ag's filled d levels too high, so such a compound's gap is typically 0.6 to 1.1 eV too narrow, and can close."], "caution": "The crystal's structure or ground state is in some doubt; see the notes after the results.", "values": {"refractive_index_at_long_wavelengths": 2.92, "electronic_permittivity": 8.54, "refractive_index_at_589_nm": 3.03, "refractive_index_at_589_nm_by_polarisation": {"along a": 2.82, "along b": 3.09, "along c": 3.21}, "birefringence_at_long_wavelengths": 0.484, "birefringence_at_589_nm": 0.391, "abbe_number": null, "onset_of_direct_absorption_at_1_per_μm_eV": 1.37, "onset_above_band_gap_eV": 0.02, "onset_of_direct_absorption_at_10_per_μm_eV": 1.64, "direct_absorption_at_589_nm_per_μm": 14, "efficiency_of_an_ideal_solar_cell_0.5_μm_thick_by_direct_absorption_percent": 32.9}, "structure": {"cell": {"a": 10.388, "b": 3.529, "c": 12.569}, "sites": [["Ag", "4c", 0.2412, 0.25, 0.2086], ["Ta", "4c", 0.4013, 0.25, 0.8739], ["S", "4c", 0.2538, 0.25, 0.4121], ["S", "4c", 0.4292, 0.25, 0.0905], ["S", "4c", 0.4373, 0.25, 0.6966]], "relaxed_in": "r²SCAN", "starting_structure": "a calculated one from the Open Quantum Materials Database"}, "ground_state": {"method": "r²SCAN", "program": "dft", "energy_above_hull_meV_per_atom": 32, "magnetic_order": "none"}, "notes_on_the_results": {"notes": ["Every transition is moved up by 0.53 eV, which makes the least direct gap 1.37 eV, as in HSE06. The band gap in HSE06 is 1.35 eV, and without phonons nothing is absorbed between the two.", "The transition across r²SCAN's least direct gap, at a point near k = (0, 0, 0.28), is weak: its Kane energy 2|p|²/m is 0.26 eV, as a mean over polarisations (0.00 along a, 0.77 along b and 0.00 along c). Several states lie at each end, and the Kane energy is summed over those at one end. The first transition at that point whose mean Kane energy is 1 eV or more lies 0.97 eV higher.", "Some polarisation reaches 1 per μm at 1.37 eV, and at 1.69 eV all of them do, a spread of 0.32 eV. By axis, it is first reached at 1.48 eV along a, 1.37 eV along b and 1.69 eV along c.", "Up to 8 eV, the mean ε₂, smoothed by 0.1 eV, has peaks of 5.3 at 2.4 eV, 8.1 at 3.7 eV, 7.0 at 5.4 eV and 7.2 at 6.6 eV.", "Light of 589 nm lies above the direct gap, so the index there is the real part of a complex one, which we haven't tested and which can change fast with the wavelength. The mean index doesn't rise from 656 nm to 486, where it is 3.19 and 2.76, so it has no Abbe number.", "Sunlight (AM1.5G) offers 34.8 mA/cm² above the band gap of 1.35 eV, of which a film 500 nm thick on a mirror, with no reflection at its front, absorbs 34.0. With only the radiative loss of a perfect absorber with that gap, a film's efficiency would be 32.9%.", "The remaining notes are on the crystal's structure and ground state.", "The crystal lies 32 meV per atom above another structure of this formula, one from our own calculations in space group P-1.", "Another structure of this formula, a measured one (COD 1509528) in space group Cmcm, lies 20 meV per atom below the crystal."]}, "run_times": {"this_property": ["HSE06 single point with band energies (20 atoms, 48 k-points, bands at 4 k-points): 65 s on 32 vCPUs (Intel Xeon).", "r²SCAN single point with independent-particle optics (20 atoms, 84 k-points, 42-point k-mesh for the optics, 206 bands, k·p interpolation between the k-points): 1.9 min on 4 vCPUs (AMD EPYC).", "r²SCAN single point with independent-particle optics (20 atoms, 84 k-points, 1 k-point for the optics, 50 empty bands): 47 s on 4 vCPUs (AMD EPYC).", "Together these used 45 vCPU-minutes."]}}